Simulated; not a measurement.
{"formula": "SrCuF4", "space_group": "Cmc2_1", "property": "infrared spectrum", "method": {"name": "r²SCAN, from the harmonic vibrations at Γ and the Born charges, with those charges from Berry phases, and with the electronic permittivity in HSE06", "program": "dft", "known_error": "In our tests of r²SCAN on 200 measured infrared and Raman lines of 41 crystals, half of the frequencies were within 1.6% and nine in ten within 7%, soft ones worst, but no intensity was compared with a measurement; none of those tests was on a magnet."}, "notes": ["In our tests HSE06's electronic permittivity was 5% below the measured one in MnO, and 7 to 25% below PBEsol+U's in four oxides.", "By symmetry, the optical modes are 6A2, seen in Raman spectra alone; and 11A1 + 5B1 + 11B2, seen in both Raman and infrared spectra.", "Only a few kinds of bond are examined in naming a mode's motion, so it may also stretch others.", "The magnetic order has less symmetry than the atoms, and the modes are averaged over its domains, so any splitting that it causes is left out.", "The lines are at their harmonic, transverse frequencies. Stability away from Γ wasn't calculated. Intensities are areas, averaged over directions and for a mole of the formula as it's written. A relative one has the largest as 100, and is null where symmetry forbids the line. Brackets give the direction of the field that is absorbed. Only the main shares of the kinetic energy are given.", "The remaining notes are on the crystal's structure and ground state.", "r²SCAN can choose the wrong magnetic order, or give one to a crystal that really has none."], "caution": "The crystal's structure or ground state is in some doubt; see the notes after the results.", "values": {"infrared_active_lines": 27, "strongest_line_cm-1": 243, "its_intensity_km_per_mol": 256, "total_intensity_km_per_mol": 1283, "highest_polar_longitudinal_frequency_cm-1": 570, "lines": [{"frequency_cm-1": 78, "symmetry": "B2 (∥ b)", "relative_intensity": 11, "raman_active": true, "kinetic_energy": "Sr 39%, F 38%, Cu 23%"}, {"frequency_cm-1": 85, "symmetry": "A1 (∥ c)", "relative_intensity": 1, "raman_active": true, "kinetic_energy": "Sr 68%, F 19%"}, {"frequency_cm-1": 97, "symmetry": "A2", "relative_intensity": null, "raman_active": true, "kinetic_energy": "Sr 43%, Cu 39%, F 19%"}, {"frequency_cm-1": 105, "symmetry": "B2 (∥ b)", "relative_intensity": 17, "raman_active": true, "kinetic_energy": "F 55%, Sr 31%"}, {"frequency_cm-1": 115, "symmetry": "A1 (∥ c)", "relative_intensity": 3, "raman_active": true, "kinetic_energy": "F 69%, Cu 16%, Sr 15%"}, {"frequency_cm-1": 116, "symmetry": "B1 (∥ a)", "relative_intensity": 7, "raman_active": true, "kinetic_energy": "Sr 42%, Cu 30%, F 28%"}, {"frequency_cm-1": 122, "symmetry": "A2", "relative_intensity": null, "raman_active": true, "kinetic_energy": "Sr 49%, Cu 29%, F 22%"}, {"frequency_cm-1": 136, "symmetry": "A1 (∥ c)", "relative_intensity": 9, "raman_active": true, "kinetic_energy": "F 48%, Sr 30%, Cu 22%"}, {"frequency_cm-1": 153, "symmetry": "B2 (∥ b)", "relative_intensity": 4, "raman_active": true, "kinetic_energy": "F 47%, Cu 27%, Sr 26%"}, {"frequency_cm-1": 160, "symmetry": "B2 (∥ b)", "relative_intensity": 0, "raman_active": true, "kinetic_energy": "F 55%, Sr 28%, Cu 17%"}, {"frequency_cm-1": 165, "symmetry": "A1 (∥ c)", "relative_intensity": 36, "raman_active": true, "kinetic_energy": "F 70%, Cu 15%"}, {"frequency_cm-1": 193, "symmetry": "A1 (∥ c)", "relative_intensity": 9, "raman_active": true, "kinetic_energy": "F 57%, Cu 31%"}, {"frequency_cm-1": 198, "symmetry": "A2", "relative_intensity": null, "raman_active": true, "kinetic_energy": "F 93%"}, {"frequency_cm-1": 204, "symmetry": "B1 (∥ a)", "relative_intensity": 1, "raman_active": true, "kinetic_energy": "F 81%"}, {"frequency_cm-1": 208, "symmetry": "B2 (∥ b)", "relative_intensity": 6, "raman_active": true, "kinetic_energy": "F 61%, Sr 27%"}, {"frequency_cm-1": 214, "symmetry": "A1 (∥ c)", "relative_intensity": 0, "raman_active": true, "kinetic_energy": "F 78%"}, {"frequency_cm-1": 223, "symmetry": "A2", "relative_intensity": null, "raman_active": true, "kinetic_energy": "F 90%"}, {"frequency_cm-1": 230, "symmetry": "B2 (∥ b)", "relative_intensity": 43, "raman_active": true, "kinetic_energy": "F 75%, Cu 21%", "motion": "stretches Cu–F"}, {"frequency_cm-1": 243, "symmetry": "B1 (∥ a)", "relative_intensity": 100, "raman_active": true, "kinetic_energy": "F 76%"}, {"frequency_cm-1": 249, "symmetry": "A1 (∥ c)", "relative_intensity": 62, "raman_active": true, "kinetic_energy": "F 89%", "motion": "stretches Cu–F"}, {"frequency_cm-1": 254, "symmetry": "B2 (∥ b)", "relative_intensity": 0, "raman_active": true, "kinetic_energy": "F 74%, Cu 22%"}, {"frequency_cm-1": 266, "symmetry": "B2 (∥ b)", "relative_intensity": 3, "raman_active": true, "kinetic_energy": "F 95%"}, {"frequency_cm-1": 271, "symmetry": "A1 (∥ c)", "relative_intensity": 6, "raman_active": true, "kinetic_energy": "F 70%, Cu 22%"}, {"frequency_cm-1": 287, "symmetry": "B1 (∥ a)", "relative_intensity": 7, "raman_active": true, "kinetic_energy": "F 96%"}, {"frequency_cm-1": 290, "symmetry": "A2", "relative_intensity": null, "raman_active": true, "kinetic_energy": "F 91%"}, {"frequency_cm-1": 311, "symmetry": "A1 (∥ c)", "relative_intensity": 5, "raman_active": true, "kinetic_energy": "F 95%"}, {"frequency_cm-1": 348, "symmetry": "B2 (∥ b)", "relative_intensity": 7, "raman_active": true, "kinetic_energy": "F 98%"}, {"frequency_cm-1": 429, "symmetry": "A1 (∥ c)", "relative_intensity": 0, "raman_active": true, "kinetic_energy": "F 97%", "motion": "stretches Cu–F"}, {"frequency_cm-1": 439, "symmetry": "B2 (∥ b)", "relative_intensity": 39, "raman_active": true, "kinetic_energy": "F 86%", "motion": "stretches Cu–F"}, {"frequency_cm-1": 474, "symmetry": "A2", "relative_intensity": null, "raman_active": true, "kinetic_energy": "F 85%", "motion": "stretches Cu–F"}, {"frequency_cm-1": 476, "symmetry": "B1 (∥ a)", "relative_intensity": 75, "raman_active": true, "kinetic_energy": "F 86%", "motion": "stretches Cu–F"}, {"frequency_cm-1": 517, "symmetry": "A1 (∥ c)", "relative_intensity": 14, "raman_active": true, "kinetic_energy": "F 74%, Cu 26%", "motion": "stretches Cu–F"}, {"frequency_cm-1": 531, "symmetry": "B2 (∥ b)", "relative_intensity": 34, "raman_active": true, "kinetic_energy": "F 81%, Cu 19%", "motion": "stretches Cu–F"}]}, "structure": {"cell": {"a": 3.912, "b": 14.409, "c": 5.801}, "sites": [["Sr", "4a", 0, 0.1611, 0], ["Cu", "4a", 0, 0.4172, 0.0581], ["F", "4a", 0, 0.0812, 0.5852], ["F", "4a", 0, 0.3053, 0.2346], ["F", "4a", 0, 0.3242, 0.7627], ["F", "4a", 0, 0.4635, 0.4361]], "relaxed_in": "r²SCAN", "starting_structure": "a calculated one from the Open Quantum Materials Database"}, "ground_state": {"method": "r²SCAN", "program": "dft", "energy_above_hull_meV_per_atom": 42, "magnetic_order": "antiferromagnetic"}, "notes_on_the_results": {"notes": ["The Born charges, as means over directions and each element's atoms, are 2.49 for Sr, 2.07 for Cu and −1.14 for F. A line's dipole needn't follow from the mean Born charges, since their principal values run from −1.86 to −0.63 for F.", "The remaining notes are on the crystal's structure and ground state.", "The crystal's relaxation moved far from the starting structure.", "The crystal lies 42 meV per atom above another structure of this formula, a measured one (COD 1534089) in space group I4/mcm.", "Without a U, the gap in r²SCAN of a compound with moments on an open d shell can be several times too narrow."]}, "run_times": {"this_property": ["r²SCAN finite-difference Γ-point phonons with their ground state (24 atoms, 72 k-points, spin-polarised): 15 min on 16 vCPUs (Intel Xeon).", "r²SCAN single point with Berry-phase polarisation, 37 runs (24 atoms, 175 k-points, spin-polarised): 41 s to 3.0 min each on 16 vCPUs (Intel Xeon), summing to 61 min.", "HSE06 single point (24 atoms, 24 k-points, spin-polarised): 86 s on 16 vCPUs (Intel Xeon).", "HSE06 DFPT permittivity and Born charges with their ground state (24 atoms, 24 k-points, further k-points of its own for the field's response, spin-polarised): 11 min on 32 vCPUs (Intel Xeon).", "Together these used 27 vCPU-hours."]}}